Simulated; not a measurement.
{"formula": "Ce(IO3)2F2", "space_group": "Pna2_1", "property": "band gap", "method": {"name": "HSE06, without phonons or spin–orbit coupling, but for the values that name the coupling", "program": "dft", "known_error": "In our three tests on gaps that end in an empty f level, HSE06 without spin–orbit coupling lay 0 to 1.1 eV above the measured optical gap."}, "notes": ["HSE06's band edges were sought on its k-mesh, at points where the ground state's bands lie at or near their edges, and where its own levels pointed to a narrower gap. So a place that symmetry doesn't fix is usually taken from those bands, and is only rough.", "The change that spin–orbit coupling makes to the gap is from HSE06 made self-consistent with it.", "HSE06's band edges weren't searched for again with the coupling, so its gap with that may really be narrower.", "Coordinates of k are in the reciprocal axes of the conventional cell."], "caution": "The crystal's structure or ground state is in some doubt; see the notes after the results.", "structure": {"cell": {"a": 8.132, "b": 6.918, "c": 11.896}, "sites": [["Ce", "4a", 0.1816, 0.1197, 0], ["I", "4a", 0.085, 0.6256, 0.1427], ["I", "4a", 0.2017, 0.1616, 0.3277], ["O", "4a", -0.0016, 0.9393, 0.8511], ["O", "4a", 0.0486, 0.8711, 0.0912], ["O", "4a", 0.1269, 0.4534, 0.6398], ["O", "4a", 0.1584, 0.2627, 0.1879], ["O", "4a", 0.169, 0.5208, 0.0163], ["O", "4a", 0.1702, 0.3878, 0.403], ["F", "4a", 0.0717, 0.7662, 0.507], ["F", "4a", 0.1997, 0.2631, 0.8424]], "relaxed_in": "r²SCAN", "starting_structure": "a measured one from the Crystallography Open Database"}, "values": {"band_gap_eV": 2.83, "gap_type": "direct", "valence_top_at": "near k = (0, 0.2, 0)", "conduction_bottom_at": "near k = (0, 0.2, 0)", "least_direct_gap_eV": 2.83, "band_gap_with_spin_orbit_eV": 2.68, "least_direct_gap_with_spin_orbit_eV": 2.68}, "ground_state": {"method": "r²SCAN", "program": "dft", "energy_above_hull_meV_per_atom": 0, "band_gap_eV": 1.59, "band_gap_with_spin_orbit_eV": 1.46, "magnetic_order": "none"}, "notes_on_the_results": {"notes": ["The conduction bands are as low at the zone-boundary point k = (0, 0.5, 0.5), to within 0.01 eV.", "The remaining notes are on the crystal's structure and ground state.", "The ground state's band edges weren't searched for again with spin–orbit coupling, so its gap with that may be too wide."]}, "run_times": {"this_property": ["HSE06 single point with band energies (44 atoms, 18 k-points, bands at 7 k-points): 6.2 min on 32 vCPUs (AMD EPYC).", "HSE06 single point with band energies (44 atoms, 8 k-points, bands at 3 k-points): 5.1 min on 16 vCPUs (AMD EPYC).", "HSE06+SOC single point with band energies (44 atoms, 8 k-points, bands at 3 k-points): 29 min on 32 vCPUs (Intel Xeon).", "Together these used 20 vCPU-hours."]}}